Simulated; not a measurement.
{"formula": "Rh3InSnSe2", "space_group": "R-3m", "property": "optical response and colour of a metal", "method": {"name": "r²SCAN", "program": "dft", "known_error": "In our tests on 21 metals, its reflectance near 633 nm missed the measured one by 4 percentage points in the median, but by 19 to 28 in copper, TiN and AuAl₂, and in an earlier test by 38 in VN."}, "notes": ["The spectrum is that of independent particles, without local fields or spin–orbit coupling. The free electrons' damping isn't calculated, but taken as 0.1 eV. The transitions between bands are smeared by 0.1 eV, and their lifetimes, which would smooth peaks and dips, are left out.", "A reflectance is a flat surface's at normal incidence, and the colour is that of its mirror reflection in daylight. They and ε are means over polarisations. The film is free-standing and has that mean ε, and the sunlight is AM1.5G. The sphere is far smaller than the wavelength, and a value for a range is a mean over photon energy. The dip is the lowest clear local minimum from 390 to 750 nm, and its place is only rough.", "The lowest plasmon is taken as the first energy at which ε₁ rises through zero with an ε₂ under 2, or under 5 if that zero is sharp. The strongest peak of energy loss can lie far higher. Over 8 eV ε₁ often grazes zero, so the plasmon can be many eV wide, and another zero could have counted. Its energy hasn't been tested against measurement."], "structure": {"cell": {"a": 5.733, "c": 13.841}, "sites": [["Rh", "9d", 0.5, 0, 0.5], ["In", "3b", 0, 0, 0.5], ["Sn", "3a", 0, 0, 0], ["Se", "6c", 0, 0, 0.2909]], "relaxed_in": "r²SCAN", "starting_structure": "a calculated one, made by putting other elements into a structure from the Materials Project or the Crystallography Open Database and relaxing it with the learned potential PET-OMat"}, "values": {"unscreened_plasma_energy_of_free_electrons_eV": 1.74, "least_unscreened_plasma_energy_over_polarisations_eV": 1.67, "polarisation_of_plasmon_and_onset": "none, as they are those of the mean ε", "lowest_plasmon_eV": 14.5, "interband_onset_eV": null, "reflectance_percent": {"450 nm": 40, "550 nm": 43, "633 nm": 51, "650 nm": 53}, "permittivity_at_633_nm": {"ε1": 0.09, "ε2": 17}, "dip_in_reflectance": {"wavelength_nm": 450, "reflectance_percent": 40}, "interband_ε2": {"0.5 eV": 28, "0.75 eV": 27, "1 eV": 23, "1.25 eV": 33, "1.5 eV": 28, "2 eV": 16, "3 eV": 13, "5 eV": 8.6}, "colour_CIELAB": {"L*": 73, "a*": 3, "b*": 4, "C*": 6}, "sunlight_absorbed_by_an_opaque_piece_percent": 49, "daylight_through_a_10_nm_film_percent": 32, "width_of_hyperbolic_range_eV": 0.0, "absorption_of_a_small_sphere_in_water_um2_per_um3": {"400 to 700 nm": 14, "700 to 1350 nm": 3.8}, "mean_interband_ε2_from_800_to_2500_nm": 28}, "ground_state": {"method": "r²SCAN", "program": "dft", "energy_above_hull_meV_per_atom": 27, "magnetic_order": "none"}, "notes_on_the_results": {"notes": ["The free electrons' plasma energy is 1.74 eV (1.8 across c and 1.7 along c). The mean ε₁ first rises through zero at 0.23 eV, but with an ε₂ of 24 that is too damped to count as a plasmon. The lowest zero that is sharp, or has little loss, is the plasmon at 14.50 eV.", "Up to 8 eV, the mean ε₂ of the transitions between bands has local peaks of 30 at 0.6 eV, 33 at 1.3 eV and 15 at 3.9 eV. It is already over 1 at 0.3 eV, the lowest energy that is looked at, so no onset is given. A clear window, in which it stays under 1 just above the plasmon, is looked for only where the plasmon lies under 5 eV.", "At 633 nm, by axis, ε is −2.5 + 17i across c and 5.3 + 16i along c. Depending on the polarisation, it reflects 54% across c and 45% along c, a contrast of 9 points.", "The absorption of a small sphere of it in water has no strong, clear peak between 0.5 and 5 eV, but rises to 63 μm² per μm³ by 5 eV. The sphere's plasmon needs ε₁ near −3.5 and a small ε₂.", "From 1.69 eV to 2.10 eV, ε₁ is negative for one polarisation and positive for another, and that is the widest of several such stretches. But to count as hyperbolic it has to be larger in size than ε₂ in both, and no such range is 0.05 eV wide. Within that stretch it comes nearest at 1.88 eV, where ε is −3.9 + 21i across c and 6.3 + 17i along c."]}, "run_times": {"this_property": ["r²SCAN single point with independent-particle optics (7 atoms, 8×8×8 k-mesh, 54 empty bands): 9.4 min on 4 vCPUs (AMD EPYC)."]}}